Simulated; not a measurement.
{"material": "amorphous C₅₀N₂₅Si₂₅ at 3.194 g/cm³", "family": "covalent amorphous films", "design": {"base": "C", "second": "Si", "second_percent": 25, "third": "N", "third_percent": 25, "fourth": null, "fourth_percent": 0, "packing": 103}, "nominal_atomic_percent": {"C": 50.0, "N": 25.0, "Si": 25.0}, "method": "One cell of this glass, which learned potentials quenched from the melt and DFT then relaxed. One cell's values scatter about the glass's. Springs hindered gas molecules from forming while it was hot, and where there is Si they also hinder any O from bonding to C or H. The density is an input. So fast a quench leaves far more dangling bonds than a real film has, and the composition may really crystallise or unmix. VASP then calculated the cells in r²SCAN+rVV10 at one k-point, without spin. A cell counts as relaxed if no force is over 0.15 eV/Å. A learned potential proposes how the ions follow a strain or a field, and directions in which it slides are pinned. That can leave one cell's modulus a fifth too high. The moduli are Voigt's averages, an upper bound. Neighbours are counted within 0.4 Å of the sum of their covalent radii but not across four-membered rings, and their means are over the atoms other than hydrogen. The mean bond length averages each kind of bond's median, and leaves out bonds to hydrogen. The formation energy is from the elements' crystals and molecules, whose runs had their own cutoff and k-meshes, with no correction. The electrons' responses are plain r²SCAN's. The spectrum is of independent electrons on a finer mesh, with the empty bands raised by HSE06's shift. The index is at 633 nm, from ε∞ in a finite field, with that spectrum's dispersion. A defect's absorption can pull a cell's index below √ε∞.", "check_against_measurements": {"summary": "Against measurements on deposited films, at their measured densities, this method's mean error, and its root-mean-square error in a change, were: Young's modulus 15% high and 31% (9 cases, and 4 with no value); index 31% high and 76% (10 cases, and 7 with no value); dielectric constant κ 4% low and 23% (13 cases, and 1 with no value). Over amorphous materials of all sorts, they were 1% high and 2% for 50 bond lengths, and 1% high and 13% for 53 coordination numbers. The index did no better than predicting no change. No formation energy or thermal conductivity was compared.", "properties": {"Young's modulus": {"bar": "missed, with an error in a change of 31%, against a bar of 22% and 143% for predicting no change", "least_change_taken_as_resolved": "37%"}, "dielectric constant κ": {"bar": "missed, with an error in a change of 23%, against a bar of 15% and 40% for predicting no change", "least_change_taken_as_resolved": "27%"}, "mean bond length": {"bar": "missed, with an error in a change of 2.7% among films, against a bar of 2% and 22% for predicting no change", "least_change_taken_as_resolved": "4%"}, "mean coordination number": {"bar": "missed, with an error in a change of 13% (15% among films), against a bar of 10% and 69% for predicting no change", "least_change_taken_as_resolved": "17%"}}, "failed": {"refractive index": "an error in a change of 76%, against a bar of 3.5% and 18% for predicting no change"}}, "caution": "Some of these results are doubtful; see the notes after them.", "atoms_in_the_cell": {"C": 48, "N": 24, "Si": 24}, "density_g_per_cm3": 3.194, "youngs_modulus_gpa": 373.509, "mean_coordination": 3.542, "mean_bond_length_angstrom": 1.663, "formation_energy_ev_per_atom": -0.07, "pressure_gpa": 9.777, "bulk_modulus_gpa": 243.489, "shear_modulus_gpa": 150.084, "hse06_gap_between_levels_at_gamma_ev": 0.434, "failures": ["It gave no response to a field. Its gap in r²SCAN is under 0.25 eV, which is too narrow for a finite field."], "structure_from_the_learned_potential": {"cubic_cell_side_angstrom": 9.379, "positions_angstrom": {"C": [[0.128, 6.608, 5.202], [1.027, 0.595, 1.419], [6.679, 8.655, 6.76], [3.393, 0.626, 3.2], [1.38, 3.812, 2.397], [7.147, 5.035, 3.596], [1.05, 6.405, 1.746], [1.86, 5.248, 2.275], [8.252, 7.205, 2.675], [0.999, 0.971, 4.411], [7.057, 7.199, 4.88], [2.625, 6.937, 4.032], [3.471, 0.22, 1.678], [3.181, 4.686, 1.676], [2.35, 1.002, 0.806], [0.018, 9.321, 5.046], [8.426, 1.73, 2.685], [7.6, 2.852, 2.101], [7.151, 8.55, 5.296], [2.872, 3.324, 8.962], [0.872, 2.954, 1.197], [0.544, 8.742, 1.757], [1.846, 8.117, 4.178], [2.009, 5.646, 3.832], [3.022, 8.094, 1.436], [0.585, 7.919, 4.809], [0.705, 5.545, 4.491], [7.61, 4.292, 2.404], [2.322, 2.528, 0.828], [9.005, 6.239, 1.929], [7.538, 5.143, 6.386], [0.366, 1.726, 1.907], [2.16, 0.089, 3.924], [0.172, 4.256, 4.469], [7.788, 0.346, 3.061], [0.647, 3.384, 3.558], [7.441, 6.556, 3.684], [6.42, 7.304, 7.181], [8.401, 5.044, 1.548], [1.528, 7.689, 1.651], [8.575, 6.281, 6.389], [6.977, 6.472, 6.158], [4.537, 5.275, 2.147], [0.329, 1.974, 3.439], [8.616, 8.538, 2.432], [8.022, 9.378, 4.552], [2.83, 3.263, 2.134], [3.076, 7.992, 9.311]], "N": [[6.196, 5.266, 8.95], [5.419, 3.18, 7.059], [5.042, 7.779, 3.617], [7.556, 2.459, 5.692], [6.862, 0.655, 0.156], [7.882, 3.143, 8.526], [2.514, 5.255, 6.721], [5.034, 0.851, 5.392], [3.943, 7.82, 6.323], [8.141, 7.556, 8.97], [3.453, 6.909, 8.772], [3.392, 4.569, 0.202], [0.534, 5.127, 8.608], [5.271, 2.978, 3.967], [4.591, 5.355, 5.022], [5.366, 2.871, 0.382], [6.332, 0.443, 2.74], [4.383, 0.762, 8.112], [2.085, 0.676, 6.945], [1.189, 7.673, 7.528], [5.671, 7.694, 0.912], [0.755, 3.005, 6.8], [8.929, 0.701, 7.753], [2.92, 2.969, 5.078]], "Si": [[0.662, 9.136, 6.813], [6.687, 4.221, 7.703], [1.667, 4.164, 7.751], [5.37, 4.662, 3.672], [4.897, 9.22, 6.742], [3.651, 2.434, 3.564], [6.494, 6.92, 9.01], [4.478, 2.466, 8.332], [6.955, 2.308, 0.541], [9.303, 6.645, 8.036], [2.769, 6.889, 7.226], [7.894, 4.051, 5.028], [5.788, 2.372, 5.534], [2.761, 0.29, 8.506], [8.624, 2.276, 7.14], [5.077, 0.076, 3.841], [4.492, 7.113, 2.097], [5.064, 4.546, 0.584], [3.009, 4.692, 5.185], [5.633, 0.008, 1.206], [9.086, 4.033, 0.255], [1.776, 1.968, 5.832], [7.672, 9.14, 8.336], [4.173, 7.004, 4.818]]}}, "structure_relaxed_by_dft": {"cubic_cell_side_angstrom": 9.379, "positions_angstrom": {"C": [[0.098, 6.63, 5.189], [1.038, 0.575, 1.438], [6.724, 8.684, 6.76], [3.386, 0.637, 3.192], [1.366, 3.812, 2.386], [7.148, 5.014, 3.606], [1.039, 6.389, 1.724], [1.841, 5.245, 2.255], [8.231, 7.179, 2.66], [0.999, 0.979, 4.431], [7.046, 7.203, 4.868], [2.608, 6.949, 3.991], [3.459, 0.218, 1.69], [3.169, 4.685, 1.68], [2.356, 1.0, 0.814], [0.034, 9.331, 5.073], [8.435, 1.704, 2.696], [7.593, 2.814, 2.129], [7.18, 8.549, 5.307], [2.865, 3.306, 8.968], [0.874, 2.925, 1.198], [0.536, 8.71, 1.722], [1.829, 8.126, 4.145], [1.987, 5.655, 3.824], [3.019, 8.103, 1.408], [0.549, 7.925, 4.755], [0.676, 5.555, 4.491], [7.638, 4.262, 2.431], [2.319, 2.523, 0.831], [8.991, 6.229, 1.925], [7.534, 5.159, 6.397], [0.371, 1.708, 1.922], [2.156, 0.095, 3.927], [0.186, 4.247, 4.501], [7.814, 0.306, 3.042], [0.636, 3.39, 3.556], [7.414, 6.542, 3.682], [6.409, 7.339, 7.205], [8.4, 5.005, 1.572], [1.52, 7.674, 1.608], [8.574, 6.302, 6.4], [6.993, 6.495, 6.181], [4.538, 5.279, 2.137], [0.34, 1.962, 3.451], [8.622, 8.516, 2.425], [8.027, 0.014, 4.562], [2.829, 3.268, 2.135], [3.092, 7.995, 9.296]], "N": [[6.202, 5.269, 8.946], [5.423, 3.175, 7.058], [5.025, 7.808, 3.615], [7.558, 2.469, 5.714], [6.848, 0.652, 0.135], [7.873, 3.135, 8.526], [2.519, 5.257, 6.73], [5.031, 0.861, 5.39], [3.951, 7.842, 6.303], [8.153, 7.541, 8.96], [3.487, 6.912, 8.761], [3.375, 4.557, 0.193], [0.518, 5.115, 8.617], [5.265, 2.981, 3.968], [4.587, 5.368, 5.007], [5.378, 2.893, 0.371], [6.353, 0.421, 2.731], [4.411, 0.748, 8.119], [2.11, 0.704, 6.949], [1.21, 7.679, 7.508], [5.681, 7.679, 0.924], [0.751, 3.011, 6.834], [8.956, 0.714, 7.793], [2.923, 2.982, 5.097]], "Si": [[0.684, 9.162, 6.83], [6.682, 4.221, 7.698], [1.673, 4.174, 7.765], [5.365, 4.665, 3.663], [4.925, 9.216, 6.736], [3.638, 2.432, 3.575], [6.484, 6.926, 9.011], [4.486, 2.455, 8.336], [6.957, 2.304, 0.549], [9.325, 6.643, 8.041], [2.791, 6.902, 7.209], [7.905, 4.056, 5.04], [5.786, 2.373, 5.532], [2.771, 0.302, 8.504], [8.627, 2.277, 7.152], [5.073, 0.1, 3.83], [4.459, 7.118, 2.11], [5.05, 4.568, 0.57], [2.989, 4.712, 5.172], [5.65, 9.372, 1.209], [9.08, 4.004, 0.263], [1.769, 1.994, 5.84], [7.7, 9.135, 8.347], [4.152, 7.02, 4.799]]}}, "notes_on_the_results": {"known_limit": "A later test found that the cells of amorphous C₅₀N₂₅Si₂₅ at 3.194 g/cm³ (a packing of 103) have partly unmixed. On average, C is 76% of the atoms in a cell's richer half and 19% in the other, where a random mix would give about 58% and 42%. The means over the cells may therefore depend on their size, and needn't be a uniform film's. "}, "run_times": ["melt and quenches on learned NEPs in LAMMPS, and an anneal on PET-MAD-S 1.6, 6 runs (96 atoms): 2,769 to 3,360 s each on 4 vCPUs (Intel Xeon).", "r²SCAN+rVV10 relaxation in VASP, 5 runs (96 atoms): 214 to 599 s each on 16 vCPUs (AMD EPYC, Intel Xeon).", "r²SCAN response to a field in VASP (96 atoms): 1,631 s on 16 vCPUs (AMD EPYC).", "r²SCAN+rVV10 force constants in VASP (96 atoms): 420 s on 16 vCPUs (AMD EPYC).", "r²SCAN+rVV10 elastic constants in VASP, 5 runs (96 atoms): 344 to 931 s each on 16 vCPUs (AMD EPYC, Intel Xeon).", "HSE06 levels in VASP, 3 runs (96 atoms): 81 to 379 s each on 16 vCPUs (AMD EPYC, Intel Xeon).", "r²SCAN optical spectrum in VASP, 3 runs (96 atoms): 154 to 528 s each on 16 vCPUs (AMD EPYC, Intel Xeon).", "r²SCAN response to a field in VASP, with no result, 2 runs: 41 to 1,516 s each on 16 vCPUs (AMD EPYC, Intel Xeon)."]}